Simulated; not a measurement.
{"formula": "Zr3Mn2Al", "space_group": "P4/mmm", "property": "optical response and colour of a metal", "method": {"name": "r²SCAN", "program": "dft", "known_error": "In our tests on 21 metals, its reflectance near 633 nm missed the measured one by 4 percentage points in the median, but by 19 to 28 in copper, TiN and AuAl₂, and in an earlier test by 38 in VN."}, "notes": ["The spectrum is that of independent particles, without local fields or spin–orbit coupling. The free electrons' damping isn't calculated, but taken as 0.1 eV. The transitions between bands are smeared by 0.1 eV, and their lifetimes, which would smooth peaks and dips, are left out.", "A reflectance is a flat surface's at normal incidence, and the colour is that of its mirror reflection in daylight. They and ε are means over polarisations. The film is free-standing and has that mean ε, and the sunlight is AM1.5G. The sphere is far smaller than the wavelength, and a value for a range is a mean over photon energy. The dip is the lowest clear local minimum from 390 to 750 nm, and its place is only rough.", "These are the figures of the magnetic order that is given, and can change much with that order. The plasma energy and colour can be far off if the moments are false.", "The lowest plasmon is taken as the first energy at which ε₁ rises through zero with an ε₂ under 2, or under 5 if that zero is sharp. The strongest peak of energy loss can lie far higher. Over 8 eV ε₁ often grazes zero, so the plasmon can be many eV wide, and another zero could have counted. Its energy hasn't been tested against measurement.", "The remaining notes are on the crystal's structure and ground state.", "r²SCAN can give a metal moments that are too large, or that the real one lacks, and can choose the wrong order.", "r²SCAN's large moments on Mn made several metals' volumes over 5% too large in our tests."], "caution": "The crystal's structure or ground state is in some doubt; see the notes after the results.", "structure": {"cell": {"a": 3.068, "c": 12.122}, "sites": [["Zr", "1a", 0, 0, 0], ["Zr", "2g", 0, 0, 0.3314], ["Mn", "2h", 0.5, 0.5, 0.1654], ["Al", "1d", 0.5, 0.5, 0.5]], "relaxed_in": "r²SCAN", "starting_structure": "a guess, made by putting other elements into a known structure and scaling its cell"}, "values": {"unscreened_plasma_energy_of_free_electrons_eV": 2.6, "least_unscreened_plasma_energy_over_polarisations_eV": 2.01, "polarisation_of_plasmon_and_onset": "across c", "lowest_plasmon_eV": 15.59, "interband_onset_eV": null, "reflectance_percent": {"450 nm": 51, "550 nm": 60, "633 nm": 61, "650 nm": 62}, "permittivity_at_633_nm": {"ε1": -5.4, "ε2": 25}, "dip_in_reflectance": {"wavelength_nm": 420, "reflectance_percent": 47}, "interband_ε2": {"0.5 eV": 62, "0.75 eV": 47, "1 eV": 41, "1.25 eV": 35, "1.5 eV": 41, "2 eV": 24, "3 eV": 14, "5 eV": 7.9}, "plasmonic_quality_−ε1/ε2_at_633_nm": 0.21, "colour_CIELAB": {"L*": 81, "a*": -1, "b*": 8, "C*": 8}, "sunlight_absorbed_by_an_opaque_piece_percent": 40, "daylight_through_a_10_nm_film_percent": 22, "width_of_hyperbolic_range_eV": 0.0, "absorption_of_a_small_sphere_in_water_um2_per_um3": {"400 to 700 nm": 16, "700 to 1350 nm": 3.5}, "mean_interband_ε2_from_800_to_2500_nm": 43}, "ground_state": {"method": "r²SCAN", "program": "dft", "energy_above_hull_meV_per_atom": 112, "magnetic_order": "antiferromagnetic"}, "notes_on_the_results": {"notes": ["The free electrons' plasma energy is 2.60 eV (2.8 across c and 2.0 along c). The plasmon is given for light polarised across c, where the crystal conducts best. That polarisation's ε₁ first rises through zero at 0.61 eV, but with an ε₂ of 57 that is too damped to count as a plasmon. The lowest zero that is sharp, or has little loss, is the plasmon at 15.59 eV.", "For light polarised across c, the ε₂ of the transitions between bands is already over 1 at 0.3 eV, the lowest energy that is looked at, so no onset is given. A clear window, in which it stays under 1 just above the plasmon, is looked for only where the plasmon lies under 5 eV.", "At 633 nm, depending on the polarisation, it reflects 61% across c and 63% along c, a contrast of 2 points.", "The absorption of a small sphere of it in water has no strong, clear peak between 0.5 and 5 eV, but rises to 67 μm² per μm³ by 5 eV. The sphere's plasmon needs ε₁ near −3.5 and a small ε₂.", "From 3.52 eV to 3.86 eV, ε₁ is negative for one polarisation and positive for another, and that is the widest of several such stretches. But to count as hyperbolic it has to be larger in size than ε₂ in both, and no such range is 0.05 eV wide. Within that stretch it comes nearest at 3.76 eV, where ε is −2.3 + 14i across c and 0.58 + 11i along c.", "The remaining notes are on the crystal's structure and ground state.", "The crystal's relaxation moved far from the starting structure."]}, "run_times": {"this_property": ["r²SCAN single point with independent-particle optics (6 atoms, 768 k-points, 192-point k-mesh for the optics, 95 bands, k·p interpolation between the k-points, spin-polarised): 2.1 min on 4 vCPUs (AMD EPYC)."]}}